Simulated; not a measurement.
{"formula": "BaGeS2", "space_group": "P2_1/c", "property": "lattice thermal conductivity", "of": {"temperature_K": 600}, "method": {"name": "the phonons' Boltzmann equation with three-phonon, four-phonon and isotope scattering, and wave-like tunnelling between branches, on forces from r²SCAN+rVV10", "program": "The DFT code, phono3py 4.13 and FourPhonon 1.3, with our own scripts for the force constants", "known_error": "In our test of r²SCAN near 300 K on 7 crystals with such strongly damped phonons, it was typically a factor of 1.4 from the measured value, and mostly too low."}, "notes": ["The crystal is taken as perfectly ordered, and any mixing of its elements on one kind of site, as in a solid solution, would usually lower the conductivity, and greatly if their masses differ widely.", "The conductivity is a mean over directions, for the perfect lattice as it is at 0 K, whether or not that survives to this temperature.", "The force constants were fitted to the forces in 86 randomly displaced supercells, with Born charges found by perturbation theory with r²SCAN.", "The strongest bonds set the cubic forces' share, which says little of a loosely held atom.", "The carriers' medians are weighted by the heat that each mode carries, and that of the free path needn't be the product of the other two. These medians follow whichever modes still carry the heat, so more scattering can raise them.", "Branches are counted from the lowest at each wavevector.", "The phonons' mesh has 495 wavevectors, and a listed mode's share of the heat is that of all its equivalent wavevectors together. The modes nearest Γ also stand for the longer waves that the mesh misses, so their shares, and those of the lowest frequencies, depend on the mesh. The four-phonon rates are sampled at random, so the lifetime and share of a mode that is scattered mostly that way can be far off.", "Tunnelling between branches is in the conductivity, and is left out of the shares of the heat and of the medians.", "An element's sites are numbered in the order in which the structure lists them.", "Wavevectors q are in the reciprocal axes of the conventional cell.", "The remaining notes are on the crystal's structure and ground state.", "The gap in r²SCAN+rVV10 is typically 20 to 30% too narrow, by our tests."], "caution": "Some of these results are doubtful; see the notes after them.", "structure": {"cell": {"a": 5.904, "b": 11.855, "c": 6.196, "beta": 98.94}, "sites": [["Ba", "4e", 0.0835, 0.1156, 0.2594], ["Ge", "4e", 0.4335, 0.6381, 0.6931], ["S", "4e", 0.172, 0.124, 0.7716], ["S", "4e", 0.3894, 0.6706, 0.0699]], "relaxed_in": "r²SCAN+rVV10", "starting_structure": "a calculated one from the Open Quantum Materials Database"}, "values": {"conductivity_W_per_m_K": 0.55, "conductivity_by_axis_W_per_m_K": {"a": 0.66, "b": 0.38, "c": 0.65}, "principal_conductivities_W_per_m_K": [0.38, 0.54, 0.73], "isotopically_pure_conductivity_W_per_m_K": 0.55, "conductivity_in_100_nm_grains_W_per_m_K": 0.52, "conductivity_by_axis_within_one_100_nm_grain_W_per_m_K": {"a": 0.61, "b": 0.36, "c": 0.63}, "frequency_below_which_heat_is_carried_in_100_nm_grains_cm-1": {"50%": 46, "90%": 175}, "percent_of_heat_by_the_lowest_three_branches_in_100_nm_grains": 26, "lattice_thermal_diffusivity_mm2_per_s": 0.36, "isochoric_heat_capacity_MJ_per_m3_K": 1.52, "heat_carriers": {"median_free_path_nm": 2.5, "median_speed_km_per_s": 1.5, "median_lifetime_ps": 1.7, "percent_of_heat_capacity_that_carries_half_the_heat": 3.2}, "frequency_below_which_heat_is_carried_cm-1": {"50%": 43, "90%": 138}, "percent_of_heat_by_frequency_cm-1": {"0 to 50": 58, "50 to 100": 24, "100 to 150": 9, "150 to 200": 1, "200 to 250": 2, "250 to 300": 3, "over 300": 4}, "percent_of_heat_by_branch": {"1": 7, "2": 13, "3": 8, "4": 6, "5": 17, "6": 8, "7 to 48": 41}, "modes_that_carry_the_most_heat": [{"branch": 5, "at": "q = (1/11, 0, 0)", "equivalent_wavevectors": 2, "frequency_cm-1": 22, "speed_km_per_s": 4.2, "lifetime_ps": 13, "percent_of_heat": 4.2}, {"branch": 2, "at": "q = (0, 1/5, 0)", "equivalent_wavevectors": 2, "frequency_cm-1": 12, "speed_km_per_s": 2.1, "lifetime_ps": 29, "percent_of_heat": 2.5}, {"branch": 5, "at": "q = (0, 0, 1/9)", "equivalent_wavevectors": 2, "frequency_cm-1": 25, "speed_km_per_s": 4.1, "lifetime_ps": 4.6, "percent_of_heat": 1.7}, {"branch": 6, "at": "q = (1/11, 1/5, −1/9)", "equivalent_wavevectors": 4, "frequency_cm-1": 39, "speed_km_per_s": 3.1, "lifetime_ps": 5.4, "percent_of_heat": 1.7}, {"branch": 3, "at": "q = (1/11, 0, −1/9)", "equivalent_wavevectors": 2, "frequency_cm-1": 17, "speed_km_per_s": 2.5, "lifetime_ps": 13, "percent_of_heat": 1.6}, {"branch": 5, "at": "q = (0, 1/5, 1/9)", "equivalent_wavevectors": 4, "frequency_cm-1": 29, "speed_km_per_s": 3.3, "lifetime_ps": 3.6, "percent_of_heat": 1.4}, {"branch": 5, "at": "q = (1/11, 1/5, 0)", "equivalent_wavevectors": 4, "frequency_cm-1": 27, "speed_km_per_s": 3.0, "lifetime_ps": 4.5, "percent_of_heat": 1.4}, {"branch": 2, "at": "q = (1/11, 0, 0)", "equivalent_wavevectors": 2, "frequency_cm-1": 9, "speed_km_per_s": 2.1, "lifetime_ps": 17, "percent_of_heat": 1.3}], "heat_capacity_weighted_anharmonic_linewidth_percent_of_frequency": 7.5, "cubic_forces_at_classical_thermal_displacements_percent_of_harmonic": 29, "four_phonon_percent_of_heat_carrying_phonons_scattering": 20, "tunnelling_percent_of_conductivity": 32}, "ground_state": {"method": "r²SCAN+rVV10", "program": "dft", "energy_above_hull_meV_per_atom": 101, "magnetic_order": "none"}, "notes_on_the_results": {"notes": ["The direction of the lowest principal value lies along b.", "The conductivity would be 21% higher without four-phonon scattering, and 3% lower in the relaxation-time approximation.", "Our own correction for the longest sound waves, which phono3py's mesh samples poorly, gives 6% of the conductivity.", "The grains' walls are taken to scatter every phonon. The conductivity in grains includes 0.18 W/(m K) of tunnelling, which was calculated again with the walls' scattering added to the modes' widths. The values by axis within one grain include tunnelling.", "Tunnelling isn't calculated again for the mean values without four-phonon scattering and with one isotope of each element, but is held at 0.18 W/(m K).", "By the fitted force constants, the lowest optical mode at Γ is 12 cm⁻¹, with 53% of its kinetic energy on Ba, 25% on Ge and 22% on S (17% on S2); and the lowest mode of the waves that double the cell, at q = (0, 1/2, 0), is 16 cm⁻¹, with 51% of its kinetic energy on Ba, 27% on Ge and 23% on S (15% on S2). Under 40 cm⁻¹ the fit can be off by tens of cm⁻¹, and can hide a weak instability. A mode can be low because its atoms are heavy, so these shares needn't show which atom is held most loosely.", "At 600 K its phonons are strongly damped. Heat then also shifts their frequencies, which is left out, and can change the value by a third or more.", "The fitted force constants give no imaginary phonon.", "Its harmonic spectrum, by frozen waves, leaves it unsettled whether any mode is imaginary. The lowest came out at 3i cm⁻¹ at q = (0, 1/6, 0)."]}, "run_times": {"this_property": ["Drawing of randomly displaced supercells: 1 s on 4 vCPUs (Intel Xeon).", "r²SCAN+rVV10 single point, 90 runs: from 8 s (48 atoms, 6 k-points) to 62 s (80 atoms, 2×2×2 k-mesh) on 16 vCPUs, summing to 25 min.", "r²SCAN DFPT permittivity and Born charges with their ground state (16 atoms, 40 k-points, further k-points of its own for the field's response): 48 s on 16 vCPUs (AMD EPYC).", "phono3py and FourPhonon, phonon Boltzmann transport with three-phonon scattering and randomly sampled four-phonon processes, after a fit of force constants to given forces (16 atoms, 495 three-phonon q-points): 9.9 min on 16 vCPUs (Intel Xeon).", "Together these used 9.6 vCPU-hours."]}}